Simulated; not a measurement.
{"formula": "CdPd(CN)6", "space_group": "Fm-3m", "property": "refractive index and optical absorption", "method": {"name": "r²SCAN by independent particles, moved to HSE06's gap, without excitons, local fields, phonons or spin–orbit coupling", "program": "dft", "known_error": "In our tests on 54 crystals with direct gaps over 1.2 eV, it missed the refractive index measured below the gap by 3% on average, while Abbe numbers were about a quarter too high, and absorption near the edge was often only half the measured."}, "notes": ["The onsets share the error of HSE06's gap. In our tests on nine compounds of Pd, Pt or Ir without moments, none an oxide, fluoride or chloride, HSE06 missed the measured gap by 0.3 eV on average, either way.", "Coordinates of k are in the reciprocal axes of the conventional cell.", "The remaining notes are on the crystal's structure and ground state.", "The gap in r²SCAN is typically 20 to 30% too narrow, by our tests."], "structure": {"cell": {"a": 10.968}, "sites": [["Cd", "4a", 0, 0, 0], ["Pd", "4b", 0.5, 0.5, 0.5], ["C", "24e", 0.3173, 0, 0], ["N", "24e", 0.2123, 0, 0]], "relaxed_in": "r²SCAN", "starting_structure": "a calculated one from the Materials Project"}, "values": {"refractive_index_at_long_wavelengths": 1.55, "electronic_permittivity": 2.41, "refractive_index_at_589_nm": 1.58, "abbe_number": 33, "onset_of_direct_absorption_at_1_per_μm_eV": 5.97, "onset_above_band_gap_eV": 0.17, "onset_of_direct_absorption_at_10_per_μm_eV": 5.97, "direct_absorption_at_589_nm_per_μm": 0, "efficiency_of_an_ideal_solar_cell_0.5_μm_thick_by_direct_absorption_percent": 0.0}, "ground_state": {"method": "r²SCAN", "program": "dft", "energy_above_hull_meV_per_atom": 529, "magnetic_order": "none"}, "notes_on_the_results": {"notes": ["Every transition is moved up by 1.30 eV, which makes the least direct gap 5.97 eV, as in HSE06. The band gap in HSE06 is 5.81 eV, and without phonons nothing is absorbed between the two.", "The transition across r²SCAN's least direct gap, at a point near k = (0.55, 0.47, 0.27), is allowed: its Kane energy 2|p|²/m is 2.52 eV, as a mean over polarisations. That is summed over the 2 transitions within about 0.03 eV of the lowest. Another strong transition lies only 0.13 eV higher, and isn't counted.", "Up to 13 eV, the mean ε₂, smoothed by 0.1 eV, has peaks of 4.4 at 6.1 eV, 2.1 at 8.2 eV, 8.8 at 9.5 eV and 1.2 at 11.3 eV."]}, "run_times": {"this_property": ["HSE06 single point with band energies (14 atoms, 16 k-points, bands at 3 k-points): 9 s on 16 vCPUs (Intel Xeon).", "r²SCAN single point with independent-particle optics (14 atoms, 4×4×4 k-mesh, 113 bands, k·p interpolation between the k-points): 13 s on 4 vCPUs (AMD EPYC).", "r²SCAN single point with independent-particle optics (14 atoms, 4×4×4 k-mesh, 1 k-point for the optics, 40 empty bands): 6 s on 4 vCPUs (AMD EPYC).", "Together these used 3.7 vCPU-minutes."]}}